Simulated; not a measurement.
{"molecule": "WCp2H2", "what": "How bis(cyclopentadienyl)dihydridotungsten ionises, takes up an electron and breaks into ions, in the gas", "formula": "C10H12W", "ligands": {"Cp": "cyclopentadienyl"}, "about": "Each species is calculated as one molecule in vacuum, in its lowest form found. Molecules are chosen to fill series, and some have never been made.", "series": ["The ions of MCp2H2, in the gas", "The ions of WH2X2, in the gas", "The ions of WCpₙH2, in the gas", "The ions of WCp2Hₙ, in the gas", "Ions by the loss of Cp from MCp2H2, in the gas", "Ions by the loss of X from WH2X2, in the gas", "Ions by the loss of Cp from WCp2Hₙ, in the gas", "Ions by the loss of H from MCp2H2, in the gas", "Ions by the loss of H from WH2X2, in the gas", "Ions by the loss of H from WCpₙH2, in the gas"], "method": {"program": "PySCF 2.15.1, with density fitting. Our own code converges most of its orbitals, by direct minimisation, moves the atoms, and does some of its sums in a faster order.", "structures": "Relaxed in ωB97X-D3(BJ) and def2-TZVP (def2-SVP on C and H past 12 atoms), with core potentials beyond Kr, and with diffuse s and p functions for an anion. Differences of its forces gave the harmonic vibrations. Hirshfeld's charges and spins rest on spherical, spin-restricted Hartree–Fock atoms in their ground configurations, with fractional fillings.", "search": "A neutral's shapes, conformers and spins were searched with the learned potential OrbMol-v2, and then with DFT. Each ion was relaxed in its likely spins, first in def2-SVP, from the neutral's structure, from forms that the potential proposed and, with up to 8 atoms, from stretched and bent ones. It's the lowest form that any start reached, even if its bonds changed. Other isomers weren't searched for, and may lie lower.", "energies": "Differences of single points on those structures, with all electrons and scalar relativity (X2C), in x2c-TZVPPall with diffuse s, p and d functions (on H, x2c-TZVPall with a diffuse s). Each electronic state is the lowest found in ωB97X-D3(BJ), and the other methods start from it. Open shells are unrestricted, and so is a singlet where that was found to lower it. The main method is ωB97M-V, whose VV10 term is added after convergence, and B2GP-PLYP is a double hybrid. Each species has the spin that is lowest in ωB97M-V, unless all three other functionals put another lower. PBE0, and r²SCAN more so, tend to spread a hole or an extra electron too widely, which makes such ions too stable. An anion counts only if it holds its electron, in ωB97M-V and at its own structure, since the energy of one that doesn't depends on the basis.", "CCSD(T)": "On BHandHLYP's determinant of the same state, in x2c-QZVPPall with diffuse s to f functions (on H, x2c-TZVPPall with diffuse s and p). The empty orbitals are cut to the natural ones with fillings over about 10⁻⁴, and MP2 adds the rest. The valence is correlated, with the outer core of groups 1 to 12 and the filled d shell of groups 13 and 14. It isn't extrapolated to a complete basis.", "shared_terms": "Every method's value includes the same spin–orbit shift, from two-component X2C with Boettger's screening, in a split-valence basis, with 30% exact and 70% non-collinear Slater exchange, whose spin part is scaled where a transition metal's spin would otherwise change. In tests that scaling itself lowered a state by up to 0.14 eV (2% of an ionisation energy), and which states had it isn't recorded. The shift can also miss much of a degenerate level's lowering, which matters most in small radicals of heavy metals. Adiabatic values and thresholds are for 0 K, with the same unscaled zero-point energies. Vertical ones have none. An affinity is positive where the anion lies below the neutral.", "neutrals_whose_search_was_refined_in_PBE0-D3(BJ)_in_dft": ["WCp2H2", "WCpH2", "Cp", "WCp2H"]}, "checks_against_measurements": ["On 24 measured vertical ionisation energies of transition metals' compounds (d⁰ and d¹⁰ halides and oxides, metallocenes and two carbonyls), ωB97M-V is off by a mean of 0.22 eV (2.3%), which passes the limit of 5% that was set beforehand, as do its trends. It had no case like this one, so this counts as unchecked.", "On 23 measured adiabatic ionisation energies of transition metals' compounds (small oxides, carbonyls, Cp compounds and three monofluorides), ωB97M-V is off by a mean of 0.22 eV (2.9%), which passes the limit of 5% that was set beforehand, as do its trends. It had no case like this one, so this counts as unchecked.", "On 36 measured adiabatic electron affinities of transition metals' compounds (mostly oxides and carbonyls, with only two halides), ωB97M-V is off by a mean of 0.20 eV (9.8%), which passes the limit of 12% that was set beforehand, as do its trends. It had no case like this one, so this counts as unchecked.", "On 14 measured vertical detachment energies (two thirds of them of metal halides' closed-shell anions), ωB97M-V is off by a mean of 0.13 eV (2.7%), but that is too few to judge. It gave no value for 1 more. Its mean signed error is -2.0%, and its largest is 0.22 eV. Its differences between related molecules are 17% off, and 5 of the 5 that are clearly not zero have the right sign. The other methods' mean errors are PBE0-D3(BJ) 11.1% on 14, r²SCAN-D4 15.0% on 14, B2GP-PLYP-D3(BJ) 5.4% on 14, CCSD(T) 1.2% on 14.", "On 16 measured thresholds of dissociative ionisation (of halomethanes, three hydrides and three carbonyls), ωB97M-V is off by a mean of 0.25 eV (2.1%), which passes the limit of 3% that was set beforehand, as do its trends. It had no case like this one, so this counts as unchecked.", "Vertical affinities and the other thresholds have no check of their own."], "check_of_the_search": "120 of these molecules, of up to 25 atoms, were drawn at random and calculated again from other starts, with twice the search. Of 63 main-group ones, 59 kept their ionisation energies and adiabatic affinity within 0.05 eV (about 0.5% of an ionisation energy), and in 1 a value changed by over 0.2 eV or only one search found the ion. Of 57 with a transition metal, 54 kept their ionisation energies and adiabatic affinity within 0.05 eV (about 0.5% of an ionisation energy), and in none a value changed by over 0.2 eV or only one search found the ion.", "check_in_a_second_code": "Psi4 1.11 repeated ωB97M-V's single points for 56 small molecules drawn at random, from its own first guess and with no search for the electronic state. Of 99 adiabatic ionisation energies and affinities, 88 agree within 0.02 eV (about 0.2% of an ionisation energy, or 1% of an affinity), and 9 differ by over 0.1 eV. In 8 of those Psi4's total energies are the higher, as they would be if it stopped in a higher state. The median difference is 0.3 meV. ", "doubts": ["Some of these results are doubtful; see the notes after them."], "ionisation": {"vertical_ionisation_energy": {"eV": {"ωB97M-V": 6.17, "PBE0-D3(BJ)": 6.19, "r²SCAN-D4": 6.22, "B2GP-PLYP-D3(BJ)": 6.29}, "agreement": "They agree on its sign, and span 0.12 eV (2% of ωB97M-V's).", "no_value": {"CCSD(T)": "Its run crashed, or ran out of time or memory."}, "of_which_eV": {"spin–orbit": 0.0}}, "adiabatic_ionisation_energy": {"eV": {"ωB97M-V": 6.03, "PBE0-D3(BJ)": 6.05, "r²SCAN-D4": 6.07, "B2GP-PLYP-D3(BJ)": 6.15}, "agreement": "They agree on its sign, and span 0.12 eV (2% of ωB97M-V's).", "no_value": {"CCSD(T)": "Its run crashed, or ran out of time or memory."}, "of_which_eV": {"zero-point": 0.02, "spin–orbit": 0.01}}, "the_ion's_relaxation_from_the_neutral's_structure_in_ωB97M-V_eV": -0.18, "the_orbital_that_is_emptied_in_ωB97M-V": {"percent_on": {"W 5d": 75, "C 2p": 22}, "rms_radius_Å": 1.7, "without_that_electron_it_is_a": "doublet"}}, "attachment": {"adiabatic_electron_affinity": {"eV": {"ωB97M-V": -0.77, "PBE0-D3(BJ)": -0.77, "r²SCAN-D4": -0.63, "B2GP-PLYP-D3(BJ)": -0.82}, "agreement": "They agree on its sign, and span 0.19 eV (25% of ωB97M-V's).", "no_value": {"CCSD(T)": "Its run crashed, or ran out of time or memory."}, "of_which_eV": {"zero-point": 0.19, "spin–orbit": 0.03}}, "anion's_vertical_detachment_energy": {"eV": {"ωB97M-V": 0.71, "PBE0-D3(BJ)": 0.71, "r²SCAN-D4": 0.72, "B2GP-PLYP-D3(BJ)": 0.63}, "agreement": "They agree on its sign, and span 0.09 eV (13% of ωB97M-V's).", "no_value": {"CCSD(T)": "Its run crashed, or ran out of time or memory."}, "of_which_eV": {"spin–orbit": 0.01}}, "the_extra_electron's_orbital_in_the_relaxed_anion_in_ωB97M-V": {"percent_on": {"W 5d": 54, "C 2p": 34, "H 1s": 6}, "rms_radius_Å": 2.0, "without_that_electron_it_is_a": "singlet"}, "notes": ["At the neutral's structure, WCp2H2⁻ isn't bound in these calculations, so no vertical affinity is given.", "In ωB97M-V the anion lies above the neutral and a free electron, so it's at best metastable."]}, "breaking": {"a_threshold_is": "The least energy that an electron has to bring, for two parts at rest in their lowest forms. An ion can appear later than that, since no barrier or rate of breaking is calculated, and attachment happens only at the molecule's resonances, which aren't calculated either. A negative threshold means that the step gives out energy. To break a bond into neutrals or an ion pair, an electron usually has to excite the molecule first, which can take several eV more than the energy given. Only the breaks that are listed were calculated, and another, such as one within a ligand or the loss of H2 or HX, may need less.", "breaks": [{"parts": [{"species": "WCpH2", "name": "(cyclopentadienyl)dihydridotungsten", "spins": {"WCpH2": "quartet", "WCpH2⁺": "triplet", "WCpH2⁻": "triplet"}, "in_ωB97M-V_eV": {"adiabatic ionisation energy": 6.87, "adiabatic electron affinity": 0.81}}, {"species": "Cp", "name": "cyclopentadienyl radical", "spins": {"Cp": "doublet", "Cp⁺": "triplet", "Cp⁻": "singlet"}, "in_ωB97M-V_eV": {"adiabatic ionisation energy": 8.32, "adiabatic electron affinity": 1.78}}], "thresholds": [{"bond dissociation energy at 0 K": "WCp2H2 → WCpH2 + Cp", "eV": {"ωB97M-V": 5.37, "PBE0-D3(BJ)": 5.43, "r²SCAN-D4": 5.31, "B2GP-PLYP-D3(BJ)": 5.92, "CCSD(T)": 5.69}, "agreement": "They agree on its sign, and span 0.61 eV (11% of ωB97M-V's).", "of_which_eV": {"zero-point": -0.37, "spin–orbit": 0.01}}, {"dissociative ionisation": "e⁻ + WCp2H2 → WCpH2⁺ + Cp + 2 e⁻", "eV": {"ωB97M-V": 12.24, "PBE0-D3(BJ)": 12.18, "r²SCAN-D4": 12.03, "B2GP-PLYP-D3(BJ)": 12.61, "CCSD(T)": 12.48}, "agreement": "They agree on its sign, and span 0.58 eV (5% of ωB97M-V's).", "of_which_eV": {"zero-point": -0.24, "spin–orbit": 0.01}, "dissociation_energy_of_WCp2H2⁺_into_these_in_ωB97M-V_eV": 6.21}, {"dissociative ionisation": "e⁻ + WCp2H2 → WCpH2 + Cp⁺ + 2 e⁻", "eV": {"ωB97M-V": 13.69, "PBE0-D3(BJ)": 13.68, "r²SCAN-D4": 13.5, "B2GP-PLYP-D3(BJ)": 14.1, "CCSD(T)": 14.08}, "agreement": "They agree on its sign, and span 0.60 eV (4% of ωB97M-V's).", "of_which_eV": {"zero-point": -0.29, "spin–orbit": 0.01}, "dissociation_energy_of_WCp2H2⁺_into_these_in_ωB97M-V_eV": 7.66}, {"dissociative attachment": "e⁻ + WCp2H2 → WCpH2⁻ + Cp", "eV": {"ωB97M-V": 4.56, "PBE0-D3(BJ)": 4.64, "r²SCAN-D4": 4.46, "B2GP-PLYP-D3(BJ)": 4.99, "CCSD(T)": 4.73}, "agreement": "They agree on its sign, and span 0.53 eV (12% of ωB97M-V's).", "of_which_eV": {"zero-point": -0.36, "spin–orbit": -0.05}, "dissociation_energy_of_WCp2H2⁻_into_these_in_ωB97M-V_eV": 3.79}, {"dissociative attachment": "e⁻ + WCp2H2 → WCpH2 + Cp⁻", "eV": {"ωB97M-V": 3.59, "PBE0-D3(BJ)": 3.7, "r²SCAN-D4": 3.62, "B2GP-PLYP-D3(BJ)": 4.08, "CCSD(T)": 3.88}, "agreement": "They agree on its sign, and span 0.49 eV (14% of ωB97M-V's).", "of_which_eV": {"zero-point": -0.37, "spin–orbit": 0.01}, "dissociation_energy_of_WCp2H2⁻_into_these_in_ωB97M-V_eV": 2.82}, {"ion pair": "e⁻ + WCp2H2 → WCpH2⁺ + Cp⁻ + e⁻", "eV": {"ωB97M-V": 10.45, "PBE0-D3(BJ)": 10.45, "r²SCAN-D4": 10.35, "B2GP-PLYP-D3(BJ)": 10.77, "CCSD(T)": 10.66}, "agreement": "They agree on its sign, and span 0.42 eV (4% of ωB97M-V's).", "of_which_eV": {"zero-point": -0.24, "spin–orbit": 0.01}}]}, {"parts": [{"species": "WCp2H", "name": "bis(cyclopentadienyl)hydridotungsten", "spins": {"WCp2H": "doublet", "WCp2H⁺": "triplet", "WCp2H⁻": "singlet"}, "in_ωB97M-V_eV": {"adiabatic ionisation energy": 5.86, "adiabatic electron affinity": 0.5}}, {"species": "H", "name": "hydrogen atom", "spins": {"H": "doublet", "H⁺": "singlet", "H⁻": "singlet"}, "in_ωB97M-V_eV": {"adiabatic ionisation energy": 13.45, "adiabatic electron affinity": 0.76}}], "thresholds": [{"bond dissociation energy at 0 K": "WCp2H2 → WCp2H + H", "eV": {"ωB97M-V": 3.07, "PBE0-D3(BJ)": 3.01, "r²SCAN-D4": 3.06, "B2GP-PLYP-D3(BJ)": 3.13}, "agreement": "They agree on its sign, and span 0.12 eV (4% of ωB97M-V's).", "no_value": {"CCSD(T)": "Its run crashed, or ran out of time or memory."}, "of_which_eV": {"zero-point": -0.27, "spin–orbit": -0.02}}, {"dissociative ionisation": "e⁻ + WCp2H2 → WCp2H⁺ + H + 2 e⁻", "eV": {"ωB97M-V": 8.93, "PBE0-D3(BJ)": 8.91, "r²SCAN-D4": 9.0, "B2GP-PLYP-D3(BJ)": 9.12}, "agreement": "They agree on its sign, and span 0.21 eV (2% of ωB97M-V's).", "no_value": {"CCSD(T)": "Its run crashed, or ran out of time or memory."}, "of_which_eV": {"zero-point": -0.23, "spin–orbit": -0.01}, "dissociation_energy_of_WCp2H2⁺_into_these_in_ωB97M-V_eV": 2.9}, {"dissociative ionisation": "e⁻ + WCp2H2 → WCp2H + H⁺ + 2 e⁻", "eV": {"ωB97M-V": 16.52, "PBE0-D3(BJ)": 16.65, "r²SCAN-D4": 16.67, "B2GP-PLYP-D3(BJ)": 16.71}, "agreement": "They agree on its sign, and span 0.19 eV (1% of ωB97M-V's).", "no_value": {"CCSD(T)": "Its run crashed, or ran out of time or memory."}, "of_which_eV": {"zero-point": -0.27, "spin–orbit": -0.02}, "dissociation_energy_of_WCp2H2⁺_into_these_in_ωB97M-V_eV": 10.5}, {"dissociative attachment": "e⁻ + WCp2H2 → WCp2H⁻ + H", "eV": {"ωB97M-V": 2.57, "PBE0-D3(BJ)": 2.47, "r²SCAN-D4": 2.48, "B2GP-PLYP-D3(BJ)": 2.38, "CCSD(T)": 2.42}, "agreement": "They agree on its sign, and span 0.19 eV (7% of ωB97M-V's).", "of_which_eV": {"zero-point": -0.37, "spin–orbit": -0.02}, "dissociation_energy_of_WCp2H2⁻_into_these_in_ωB97M-V_eV": 1.8}, {"dissociative attachment": "e⁻ + WCp2H2 → WCp2H + H⁻", "eV": {"ωB97M-V": 2.31, "PBE0-D3(BJ)": 2.43, "r²SCAN-D4": 2.38, "B2GP-PLYP-D3(BJ)": 2.62}, "agreement": "They agree on its sign, and span 0.31 eV (13% of ωB97M-V's).", "no_value": {"CCSD(T)": "Its run crashed, or ran out of time or memory."}, "of_which_eV": {"zero-point": -0.27, "spin–orbit": -0.02}, "dissociation_energy_of_WCp2H2⁻_into_these_in_ωB97M-V_eV": 1.54}, {"ion pair": "e⁻ + WCp2H2 → WCp2H⁺ + H⁻ + e⁻", "eV": {"ωB97M-V": 8.17, "PBE0-D3(BJ)": 8.32, "r²SCAN-D4": 8.32, "B2GP-PLYP-D3(BJ)": 8.61}, "agreement": "They agree on its sign, and span 0.44 eV (5% of ωB97M-V's).", "no_value": {"CCSD(T)": "Its run crashed, or ran out of time or memory."}, "of_which_eV": {"zero-point": -0.23, "spin–orbit": -0.01}}]}], "notes": ["In ωB97M-V the lowest dissociative ionisation here is e⁻ + WCp2H2 → WCp2H⁺ + H + 2 e⁻, at 8.93 eV. It's the lowest in the other methods too.", "In ωB97M-V the lowest dissociative attachment here is e⁻ + WCp2H2 → WCp2H + H⁻, at 2.31 eV. Another is lower in B2GP-PLYP-D3(BJ)."]}, "structures": [{"species": "WCp2H2", "spin": "singlet", "in_ωB97X-D3(BJ)": {"parts": [{"part": "W", "count": 1, "Hirshfeld_charge_e": 0.17}, {"part": "Cp", "count": 2, "distances_Å": {"W–C": [2.222, 2.268, 2.268, 2.339, 2.339]}, "Hirshfeld_charge_e": 0.01}, {"part": "H", "count": 2, "distances_Å": {"W–H": 1.702}, "Hirshfeld_charge_e": -0.1}], "angles_degrees": {"Cp–W–Cp": [151], "Cp–W–H": [101], "H–W–H": [78]}, "zero_point_energy_eV": 5.112, "atoms_Å": "W 0.000 0.000 0.000; C -0.570 2.263 -0.156; C -1.742 1.448 -0.116; C -1.735 0.772 1.155; C -0.548 1.154 1.874; C 0.152 2.086 1.047; H -0.267 2.896 -0.988; H -2.524 1.415 -0.871; H -2.524 0.126 1.534; H -0.270 0.862 2.884; H 1.100 2.560 1.290; C 0.564 -1.763 -1.430; C -0.833 -1.778 -1.136; C -0.957 -1.986 0.283; C 0.362 -2.070 0.853; C 1.287 -1.939 -0.228; H 1.003 -1.612 -2.415; H -1.640 -1.724 -1.864; H -1.891 -2.118 0.824; H 0.616 -2.275 1.890; H 2.371 -1.946 -0.137; H 0.543 0.624 -1.487; H 1.631 0.356 0.328"}}, {"species": "WCp2H2⁺", "spin": "doublet", "⟨S²⟩_in_ωB97M-V": 0.75, "starts_relaxed": {"by the learned potential": 28, "by DFT": 3}, "in_ωB97X-D3(BJ)": {"parts": [{"part": "W", "count": 1, "Hirshfeld_charge_e": 0.37, "Hirshfeld_spin": 0.8}, {"part": "Cp", "count": 2, "distances_Å": {"W–C": [2.306, 2.31, 2.311, 2.319, 2.319]}, "Hirshfeld_charge_e": 0.36, "Hirshfeld_spin": 0.09}, {"part": "H", "count": 2, "distances_Å": {"W–H": 1.687}, "Hirshfeld_charge_e": -0.04, "Hirshfeld_spin": 0.01}], "angles_degrees": {"Cp–W–Cp": [150], "Cp–W–H": [102], "H–W–H": [70]}, "zero_point_energy_eV": 5.137, "atoms_Å": "W 0.000 0.000 0.000; C -0.554 2.246 -0.168; C -1.760 1.495 -0.078; C -1.780 0.851 1.194; C -0.584 1.197 1.888; C 0.174 2.062 1.048; H -0.250 2.872 -1.006; H -2.534 1.434 -0.844; H -2.580 0.218 1.577; H -0.301 0.870 2.889; H 1.127 2.525 1.297; C 0.554 -1.734 -1.438; C -0.836 -1.828 -1.139; C -0.966 -2.076 0.259; C 0.341 -2.130 0.827; C 1.281 -1.921 -0.222; H 0.988 -1.577 -2.424; H -1.651 -1.735 -1.857; H -1.903 -2.218 0.798; H 0.582 -2.310 1.875; H 2.365 -1.926 -0.121; H 0.641 0.632 -1.426; H 1.627 0.382 0.225"}}, {"species": "WCp2H2⁻", "spin": "doublet", "⟨S²⟩_in_ωB97M-V": 0.76, "spins_relaxed": ["doublet", "quartet"], "starts_relaxed": {"by the learned potential": 54, "by DFT": 6}, "in_ωB97X-D3(BJ)": {"parts": [{"part": "W", "count": 1, "Hirshfeld_charge_e": 0.15, "Hirshfeld_spin": 0.57}, {"part": "Cp", "count": 1, "distances_Å": {"W–C": [2.255, 2.287, 2.289, 2.374, 2.375]}, "Hirshfeld_charge_e": -0.34, "Hirshfeld_spin": 0.09}, {"part": "Cp", "count": 1, "distances_Å": {"W–C": [2.147, 2.327, 2.327, 2.849, 2.85]}, "Hirshfeld_charge_e": -0.51, "Hirshfeld_spin": 0.31}, {"part": "H", "count": 2, "distances_Å": {"W–H": 1.743}, "Hirshfeld_charge_e": -0.15, "Hirshfeld_spin": 0.01}], "angles_degrees": {"Cp–W–Cp": [129], "Cp–W–H": [108, 112], "H–W–H": [76]}, "zero_point_energy_eV": 4.921, "atoms_Å": "W 0.000 0.000 0.000; C -1.742 1.447 0.719; C -2.347 0.260 0.254; C -1.862 -0.843 1.027; C -0.962 -0.298 2.018; C -0.859 1.127 1.798; H -1.865 2.432 0.271; H -3.009 0.187 -0.608; H -2.199 -1.875 0.945; H -0.469 -0.859 2.810; H -0.303 1.844 2.399; C 1.285 -1.921 -0.273; C 1.593 -2.070 1.138; C 2.185 -0.904 1.590; C 2.276 0.033 0.485; C 1.902 -0.683 -0.727; H 0.974 -2.735 -0.929; H 1.272 -2.907 1.765; H 2.409 -0.666 2.634; H 2.849 0.961 0.504; H 2.185 -0.430 -1.749; H 0.312 1.460 -0.901; H -0.603 -0.343 -1.599"}}], "notes_on_the_results": {"doubts": ["ωB97M-V is 0.39 eV from CCSD(T) for e⁻ + WCp2H2 → WCpH2 + Cp⁺ + 2 e⁻, so the main value is unsure.", "CCSD(T) is unsure, since its triples move it by 0.70 eV for e⁻ + WCp2H2 → WCpH2 + Cp⁺ + 2 e⁻ (and over 0.6 eV for 1 more threshold).", "The methods disagree on the spin of WCpH2: the doublet is lower in B2GP-PLYP-D3(BJ), by up to 0.05 eV. The relaxed WCpH2 is taken as the quartet in every method."]}, "run_times": ["ωB97X-D3(BJ) relaxations of a neutral species, with its vibrations, and its single points in four functionals and with spin–orbit coupling, and its ions at that structure, its Hartree–Fock orbitals and its dipole in small fields, in PySCF, 2 runs (22 to 23 atoms): 1,193 to 2,023 s each on 16 vCPUs (AMD EPYC).", "CCSD(T) in a quadruple-zeta basis, in PySCF, 4 runs (22 to 23 atoms): 2,432 to 3,464 s each on 60 vCPUs (AMD EPYC, Intel Xeon).", "CCSD(T) in a quadruple-zeta basis, in PySCF, with no result as it ran out of memory, 7 runs: 407 to 1,260 s each on 60 vCPUs (AMD EPYC, Intel Xeon).", "CCSD(T) in a quadruple-zeta basis, in PySCF, with no result as it passed its time limit, 7 runs: 21,604 s each on 60 vCPUs (AMD EPYC, Intel Xeon).", "search over the ions' shapes, conformers and spins, with the learned potential OrbMol-v2, 4 runs (10 to 23 atoms): 28 to 506 s each on 4 vCPUs (AMD EPYC).", "ωB97X-D3(BJ) relaxations of a cation, with its vibrations, and its single points in four functionals and with spin–orbit coupling, in PySCF, 2 runs (22 to 23 atoms): 1,959 to 2,244 s each on 16 vCPUs (AMD EPYC).", "ωB97X-D3(BJ) relaxations of an anion, with its vibrations, and its single points in four functionals and with spin–orbit coupling, in PySCF, 2 runs (22 to 23 atoms): 2,346 to 3,517 s each on 16 vCPUs (AMD EPYC).", "ωB97X-D3(BJ) relaxations of a neutral species, with its vibrations, and its single points in four functionals and with spin–orbit coupling, and its ions at that structure, its Hartree–Fock orbitals and its dipole in small fields, in PySCF (13 atoms): 1,138 s on 8 vCPUs (AMD EPYC).", "CCSD(T) in a quadruple-zeta basis, in PySCF, 6 runs (13 atoms): 1,930 to 4,390 s each on 16 vCPUs (AMD EPYC, Intel Xeon).", "ωB97X-D3(BJ) relaxations of a cation, with its vibrations, and its single points in four functionals and with spin–orbit coupling, in PySCF (13 atoms): 1,177 s on 8 vCPUs (AMD EPYC).", "ωB97X-D3(BJ) relaxations of an anion, with its vibrations, and its single points in four functionals and with spin–orbit coupling, in PySCF (13 atoms): 1,800 s on 8 vCPUs (AMD EPYC).", "ωB97X-D3(BJ) relaxations of a neutral species, with its vibrations, and its single points in four functionals and with spin–orbit coupling, and its ions at that structure, its Hartree–Fock orbitals and its dipole in small fields, in PySCF, 2 runs (1 to 10 atoms): 6 to 519 s each on 4 vCPUs (AMD EPYC).", "CCSD(T) in a quadruple-zeta basis, in PySCF, 3 runs (10 atoms): 145 to 487 s each on 8 vCPUs (AMD EPYC, Intel Xeon).", "ωB97X-D3(BJ) relaxations of a cation, with its vibrations, and its single points in four functionals and with spin–orbit coupling, in PySCF, 2 runs (1 to 10 atoms): 4 to 537 s each on 4 vCPUs (AMD EPYC).", "ωB97X-D3(BJ) relaxations of an anion, with its vibrations, and its single points in four functionals and with spin–orbit coupling, in PySCF, 2 runs (1 to 10 atoms): 4 to 441 s each on 4 vCPUs (AMD EPYC).", "CCSD(T) in a quadruple-zeta basis, in PySCF, 3 runs (1 atoms): 4 s each on 4 vCPUs (AMD EPYC)."]}